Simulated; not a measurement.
{"what": "Modifying a surface, as before an etch: added HCl, on β-Si₃N₄(0001) with 6.0 NH₂ and 6.0 NH per nm²", "coverage": "2 HCl molecules in the cell, which is 1.3 per nm², or 2/3 for each (1×1) cell of the unreconstructed face", "series": "The coverage changes, through 1, 2, 4, 6 and 8 in the cell.", "method": "Plane-wave PAW DFT in our DFT code, with a smooth cutoff centred on 570 eV, a Γ-centred 2×2 mesh, a dipole correction, and Gaussian smearing of 0.02 eV, extrapolated to zero. Slabs and gases were relaxed in r²SCAN+rVV10. RPBE, rev-vdW-DF2 and HSE06 are single points on the r²SCAN+rVV10 structures and lattice, and of those only rev-vdW-DF2 has dispersion. The cell keeps the untreated lattice, so a modified layer can be strained. Energies have no zero-point, thermal or spin–orbit terms, and none is a barrier. Each slab's energy had a search for lower electronic states, spin-polarised ones included (a lighter one in HSE06). Each gas is the lowest of a few shapes, in each functional's own lowest spin, which needn't be the measured ground state.", "starting_surface": "H₄₅N₆₉Si₄₅, over 149.9 Å². The slab was cut from the bulk crystal, with five atomic planes. Its lowest layers are held at the bulk's places, and their cut bonds are capped with H. Its top was annealed with the learned potential PET-MAD-S 1.6, and r²SCAN+rVV10 then chose among several forms. The crystal's own narrow channels run straight through the slab, to its held back.", "search": "Basin hopping with short anneals, on the learned potentials PET-MAD-XS and PET-MAD-S (1.6), which have no spin, tried 3,979 structures, with the added atoms on the surface, in its bonds and beneath it. The lowest structures at a neighbouring coverage (after a further search) and with other added elements were also tried here, first on a learned potential. The surface's own atoms could move, but none was added or lost. A structure didn't count if a molecule had come off (but for a hydride that hydrogen bonds hold), if two like added atoms had bonded, if one lay among the held atoms, or if it stood over 6 Å above the starting top. DFT calculated 16 of them and relaxed 9, with PET-MAD-S choosing the optimiser's steps. The lowest in this cell needn't be the real surface's form, nor one that it can reach.", "known_errors": "This surface's values haven't been checked against measurements. On elemental metals, r²SCAN+rVV10 overbound 14 measured adatoms by a mean 12% of their bonds (0.41 eV), and RPBE erred by 5%. Against nine measured enthalpies of reactions among main-group gases, the bare electronic energies were off by a mean 2% (0.16 eV) in r²SCAN+rVV10, 8% in RPBE, 5% in rev-vdW-DF2 and 2% in HSE06. Against four of tungsten's fluorides, which also lack spin–orbit coupling, r²SCAN+rVV10 overbound by a mean 7% (0.9 eV). Removal energies haven't been checked against measurements, and aren't etch rates. They can jump by several eV between coverages, with how well the hole heals. Of about 1,600 whose remaining atoms another calculation also reached, a fifth were over 10% lower with the rest in its lowest known form. RPBE's removal energies can be far below the others'. In one test each on Si, TiN and HfO₂, relaxing the slabs in RPBE at its own volume raised them by 1, 5 and 19% (up to 0.65 eV), which closed under a fifth of that difference. A second search, twice as hard and from another seed, ended over 0.05 eV a cell above or below the first in 3 of 78 plain overlayers, and in 33 of 76 rebuilt layers. Those 33 differed by a median 3% of the mean reaction energy (0.04 eV), and four by over 10%. On the same structures and one k-point, VASP differed from our DFT code by a mean 0.7% in both 173 reaction energies (0.01 eV) and 100 removal energies (0.03 eV).", "lowest_structure_in_r²SCAN+rVV10": "The added atoms lie on the surface, and break none of its back bonds. Still whole: 0 of the 2 HCl. Formed, and still on the surface: 2 NH₃ (2 bonded to an atom of the surface).", "reaction_energies_eV (negative is downhill)": [{"reaction": "HCl(g) → HCl(surface, split or whole)", "mean_from_the_starting_surface": {"r²SCAN+rVV10": -1.15, "RPBE": -0.59, "rev-vdW-DF2": -1.06, "HSE06": -0.89}, "methods_on_its_sign": "they agree", "mean_from_1_to_2_in_the_cell": {"r²SCAN+rVV10": -1.23, "RPBE": -0.71, "rev-vdW-DF2": -1.16, "HSE06": -1.01}}], "taking_off_an_atom": {"about": "The energy to take one atom of the surface into the gas, alone or with ligands from within 5 Å. PET-MAD-S ranked up to 12 unlike atoms that have enough within that reach, mostly with only their own and the nearest others, and DFT relaxed what the easiest of those left behind. That had no further search, so each value is an upper bound on its reaction's energy in this cell. A lone atom was taken from a modified site. Bonds and moves are net changes, since a like atom can drop into the hole. Only these products were tried.", "from_this_surface": [{"leaves_as": "NH₃(g)", "its_unpaired_electrons_in_r²SCAN+rVV10": 0, "energy_eV": {"r²SCAN+rVV10": 0.87, "RPBE": 0.33, "rev-vdW-DF2": 0.82, "HSE06": 0.67}, "methods_on_the_sign": "they agree", "bonds_cut": {"Si–N": 1}, "net_bonds_gained_by_the_rest": {"Si–Cl": 1}, "its_ligands": "It had 3 of its 3 ligands already.", "atoms_tried": 12, "largest_move_of_the_rest_Å": 2.69}]}, "the_modified_layer": {"about": "All in r²SCAN+rVV10, as means over each group. For the surface's own atoms, two numbers are the values before and after the modification. Bonds are judged by distance. A back bond joins two of the starting surface's atoms, other than H and terminal groups, and counts as broken once it's 25% longer or another atom has gone into it. ICOHP (more negative for a stronger covalent bond, and not a bond energy) and the bond order ICOBI come from our DFT code's own, still provisional projection, and compare only between bonds of the same elements. Bader's charges are left out where their basins are in doubt. Löwdin's depend on the projection, and show only trends.", "added_atoms": [{"atoms": "2 Cl, held by hydrogen bonds alone", "Bader_charge_e": -0.77, "Löwdin_charge_e": -0.62}, {"atoms": "2 H, bonded to 1 N", "height_over_those_Å": 0.5, "Bader_charge_e": 0.45, "Löwdin_charge_e": 0.34, "H–N": {"length_Å": 1.035, "ICOHP_eV": -8.48, "ICOBI": 0.79}}], "lowest_and_highest_added_atom_over_the_starting_top_Å": [-0.44, 0.92], "mean_distance_to_the_nearest_like_added_atom_Å": {"Cl": 5.39, "H": 5.33}, "the_surface's_atoms": [{"atoms": "2 N, bonded to 1 H of the added atoms", "rise_Å": 0.04, "Bader_charge_e": [-1.57, -1.47], "change_of_Löwdin_charge_e": 0.22}], "broken_back_bonds_in_the_cell": 0, "held_by_hydrogen_bonds_alone": {"Cl⁻": 2}}, "levels_eV": {"about": "The edges are the highest filled and lowest empty levels on the mesh, from the vacuum over the top face. The whole slab's are often states of its untreated back. They are a thin slab's, which may be surface states, and aren't the bulk's ionisation energy or electron affinity.", "edges": {"r²SCAN+rVV10": {"before": {"whole_slab": [-4.25, -0.52]}, "after": {"whole_slab": [-5.95, -1.42]}}, "HSE06": {"before": {"whole_slab": [-4.84, -0.63]}, "after": {"whole_slab": [-6.57, -1.51]}}}, "rise_of_the_vacuum_level_over_the_held_atoms'_potential": {"r²SCAN+rVV10": 1.72, "RPBE": 1.69, "rev-vdW-DF2": 1.67, "HSE06": 1.75}}, "other_structures": {"others_that_r²SCAN+rVV10_relaxed_to_within_0.01_to_0.2_eV_a_cell": 1, "some_with_other_sites_or_bonds (which needn't be the next lowest)": [{"r²SCAN+rVV10_energy_above_this_one_eV_a_cell": 1.27, "added_atoms": "2 Cl held by hydrogen bonds alone; 2 H bonded to 1 N. Broken bonds of the surface's own: 1. New ones: 1."}]}, "structure": {"about": "Relaxed in r²SCAN+rVV10, in Cartesian Å, and without its 81 deepest atoms.", "cell": [[13.158, 0.0, 0.0], [-6.579, 11.395, 0.0], [0.0, 0.0, 29.0]], "added": ["Cl -0.20 10.56 12.21", "Cl 4.28 7.66 11.47", "H 7.22 2.19 11.10", "H 2.70 8.67 10.84"], "others": ["H 10.49 0.74 11.31", "H 0.68 4.87 11.29", "H 8.70 5.77 11.28", "H 2.28 1.98 11.24", "H 1.20 9.44 11.23", "H -3.07 8.69 11.17", "H 4.05 5.36 11.02", "H 6.53 0.70 11.00", "H 6.42 8.44 10.99", "H -1.46 8.95 10.89", "H 6.49 10.04 10.70", "H 1.86 0.47 10.65", "H 5.48 4.72 10.61", "H 8.45 4.27 10.61", "H -0.50 5.82 10.60", "H 11.88 1.33 10.60", "N 6.98 9.16 10.56", "N 4.48 4.57 10.55", "N 1.73 8.91 10.49", "N -2.34 8.71 10.46", "N 10.91 1.09 10.46", "N 0.19 5.10 10.44", "N 6.75 1.58 10.44", "N 8.70 5.22 10.43", "N 2.14 1.41 10.42", "H 1.29 8.00 10.37", "H 5.87 2.05 10.13", "H -0.62 10.31 9.78", "H 4.55 9.43 9.78", "H 5.94 6.63 9.74", "H 2.87 6.65 9.70", "H -2.39 5.65 9.65", "H -0.49 3.09 9.64", "H -3.67 10.35 9.63", "H 9.56 2.66 9.60", "H 4.01 1.78 9.55", "N 2.20 11.39 9.20", "N 2.21 3.80 9.15", "N 8.76 7.60 9.12", "Si 3.92 3.99 9.06", "Si 7.74 8.99 9.05", "Si 10.51 0.20 9.04", "Si -2.69 7.83 9.04", "Si 1.17 5.17 9.03", "Si 8.11 6.03 9.03", "Si 1.54 2.21 9.02", "Si 1.51 9.84 8.96", "Si 7.78 1.37 8.95", "N 2.18 6.55 8.95", "N -0.16 2.41 8.95", "N 4.57 2.39 8.95", "N 8.78 2.73 8.95", "N -1.99 6.27 8.95", "N 6.42 6.21 8.95", "N 4.54 10.02 8.94", "N -4.40 10.35 8.92", "N -0.17 10.04 8.91", "N -2.18 3.81 7.66", "N 4.39 7.59 7.62", "N -2.20 11.39 7.61", "N 4.41 4.78 7.57", "N 10.98 1.00 7.57", "Si -1.49 5.40 7.57", "Si -1.16 2.41 7.57", "Si 5.42 6.19 7.56", "N 0.23 5.22 7.56", "N 6.80 9.02 7.56", "Si 5.09 9.17 7.56", "N 8.53 5.18 7.56", "N -2.17 8.60 7.56", "Si 9.26 3.62 7.55", "N 6.80 1.43 7.55", "Si 2.68 7.39 7.55", "N 1.96 1.39 7.55", "N 1.97 8.98 7.55", "Si -1.19 10.00 7.54", "Si -3.92 11.21 7.54", "Si 5.06 1.57 7.53"]}, "run_times": ["r²SCAN+rVV10 relaxation of the starting surface in our DFT code, with other functionals' single points (159 atoms): 418 s on 16 vCPUs (AMD EPYC).", "r²SCAN+rVV10 relaxations of a gas in our DFT code, with other functionals' single points, 2 runs (2 to 4 atoms): 56 to 291 s each on 8 vCPUs (AMD EPYC).", "relaxations with the treatment undone, on the learned potential PET-MAD-S (1.6): 68 s on 16 vCPUs (Intel Xeon 6975P-C).", "HSE06 single points in our DFT code, from r²SCAN+rVV10's states (159 atoms): 39 s on one H100.", "basin hopping on the learned potentials PET-MAD-XS and PET-MAD-S (1.6), 4 runs (163 atoms): 2,946 to 3,986 s each on 16 vCPUs (AMD EPYC, Intel Xeon).", "r²SCAN+rVV10 relaxations of a coverage's candidates in our DFT code, with other functionals' single points (163 atoms): 3,734 s on 16 vCPUs (AMD EPYC).", "relaxations with a learned potential, and not DFT, 4 runs (163 atoms): 2 to 12 s each on one shared H100.", "r²SCAN+rVV10 relaxations of the surfaces that products leave behind, in our DFT code, with other functionals' single points (159 atoms): 605 s on 16 vCPUs (AMD EPYC).", "HSE06 single points in our DFT code, from r²SCAN+rVV10's states (163 atoms): 58 s on one H200."]}